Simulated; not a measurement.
{"formula": "Gd(NO3)(OH)2", "space_group": "P2_1", "property": "relaxed structure and ground state", "method": {"name": "LAK", "program": "VASP 6.6.1", "in_general": "The crystal is relaxed with density functional theory in VASP, a plane-wave PAW code, using LAK, a meta-GGA functional, with spin. DFT starts from a learned potential's guess (PET-MAD or PET-OMat) where that lies near the starting structure, and from the starting structure too where the guess goes far. A few collinear magnetic orders are tried wherever a moment survives, and the relaxation keeps the starting symmetry unless such an order lowers it. All this is at 0 K, for perfectly ordered crystals, without zero-point energy, spin–orbit coupling, a Hubbard U or long-range dispersion forces. VASP gives the energies, forces and stresses, and our own optimiser moves the atoms and the cell, with the stress corrected for the finite cutoff."}, "caution": "Some of these results are doubtful; see the notes after them.", "values": {"volume_Å3_per_atom": 10.11, "density_g_per_cm3": 4.62, "formation_energy_eV_per_atom": -1.627, "band_gap_eV": 4.21, "least_direct_gap_eV": 4.22, "magnetic_order": "ferromagnetic", "net_spin_moment_μB_per_formula_unit": 7.0, "largest_atomic_spin_moment_μB": 6.94}, "structure": {"cell": {"a": 6.333, "b": 3.757, "c": 7.71, "beta": 97.3}, "sites": [["Gd", "2a", 0.2357, 0, 0.4055], ["N", "2a", 0.2793, 0.3798, 0.0673], ["H", "2a", 0.099, 0.9973, 0.7601], ["H", "2a", 0.3367, 0.4812, 0.6898], ["O", "2a", 0.0225, 0.0045, 0.6433], ["O", "2a", 0.1561, 0.1192, 0.0744], ["O", "2a", 0.3124, 0.5149, 0.9294], ["O", "2a", 0.372, 0.4979, 0.2133], ["O", "2a", 0.3779, 0.4942, 0.5737]], "relaxed_in": "LAK", "starting_structure": "a measured one from the Crystallography Open Database", "before_relaxation": {"space_group": "P2_1", "cell": {"a": 6.355, "b": 3.723, "c": 7.749, "beta": 96.92}, "sites": [["Gd", "2a", 0.2369, 0, 0.4086], ["N", "2a", 0.2769, 0.3697, 0.0728], ["H", "2a", 0.0838, 0.9987, 0.7533], ["H", "2a", 0.3261, 0.4976, 0.6797], ["O", "2a", 0.02, 0.0097, 0.6403], ["O", "2a", 0.1529, 0.1111, 0.0842], ["O", "2a", 0.3104, 0.5017, 0.9319], ["O", "2a", 0.371, 0.4787, 0.2138], ["O", "2a", 0.3785, 0.5037, 0.5749]]}}, "measured": ["Measured at an unlisted temperature: a = 6.355 Å, b = 3.723 Å, c = 7.749 Å and β = 96.92° (Song et al., Chemistry of Materials, 2017; COD 4002700). The relaxed volume is the same. In the measured cell, the relaxed fractional coordinates put every atom within 0.12 Å of its measured place."], "notes_on_the_results": {"notes": ["Relaxed Gd(NO₃)(OH)₂: space group P2_1, 18 atoms in the primitive cell, 10.11 Å³ per atom, 4.62 g/cm³", "Neighbours: Gd has 9 O at 2.38 to 2.61 Å. N has 3 O (1 at 1.22, 1 at 1.26 and 1 at 1.28 Å). H1 has 1 O at 0.97 Å, and faces 1 O at 2.45 Å (O–H···O 156°). H2 has 1 O at 0.97 Å, and faces 1 O at 1.88 Å (O–H···O 167°). O1 and O5 have 1 H at 0.97 Å and 3 Gd at 2.38 to 2.50 Å. O2 has 1 N at 1.26 Å and 1 Gd at 2.58 Å. O3 has 1 N at 1.22 Å. O4 has 1 N at 1.28 Å and 2 Gd at 2.60 and 2.61 Å. The shortest Gd–Gd distance is 3.76 Å.", "The strongest bonds, judged by their lengths, form layers, and the shortest contact between those is H–O at 1.88 Å. Between atoms other than H it is O–O at 2.83 Å.", "DFT ends in this structure both from the starting structure and from a learned potential's guess.", "Formation energy: −1.627 eV per atom, from ferromagnetic hcp Gd (space group P6_3/mmc), N₂ molecules, H₂ molecules and O₂ molecules.", "Magnetism: undecided, since the lowest states are too close to rank with confidence. One has opposed spins and no net moment, and the results here are for another, which is ferromagnetic, with a net moment of 7.00 μB per formula unit (μ₀M = 0.897 T). The moments within atomic spheres, whose radii are about 0.4 of each atom's shortest bond and so grow with it, are Gd 6.94 μB.", "No state is clearly lower than this one, of those found from ten collinear starts. On the structure relaxed from parallel spins, rougher runs with fewer k-points give the states these energies in meV per Gd, by the share of Gd–Gd pairs that are opposed: all at 3.76 Å, half at 3.96 Å, all at 6.34 Å and half at 6.85 Å, −9.6; none at 3.76 Å, half at 3.96 Å, all at 6.34 Å and all at 6.85 Å, −5.2; none at 3.76 Å, half at 3.96 Å, all at 6.34 Å and none at 6.85 Å, −5.0; all at 3.76 Å, half at 3.96 Å, none at 6.34 Å and half at 6.85 Å, −0.9; parallel, 0. With each relaxed and with the full k-points, the best other state lies 1.0 meV per Gd lower. That is within these runs' error, and here parallel spins are shown. The list leaves out further states, from −0.6 up.", "Band gap (LAK): 4.21 eV, indirect, from a point near k = (0.48, 0.41, −0.01) to a point near k = (0.2, 0.43, −0.17). Both edges belong to the majority spin. The least direct gap within one spin is 4.22 eV, at a point near k = (0.41, 0.42, −0.1). Here k is in the reciprocal axes of the conventional cell."]}, "run_times": {"this_calculation": ["VASP, LAK single point, 14 runs (spin-polarised, light settings): from 3.1 min (18 atoms, 24 k-points) to 17 min (36 atoms, 18 k-points) on 4 vCPUs, summing to 2.3 h.", "VASP, LAK single point, 3 runs (36 atoms, spin-polarised): from 8.1 min (12 k-points, light settings) to 46 min (60 k-points) on 16 vCPUs, summing to 63 min.", "The learned potential PET-OMat, finite-difference Hessian to precondition DFT's relaxation, 4 runs: from 12 s (18 atoms) to 24 s (36 atoms) on 4 vCPUs (AMD EPYC), summing to 60 s.", "VASP, LAK relaxation, 4 runs (18 atoms, spin-polarised): from 15 min (120 k-points, 3 steps) to 25 min (32 k-points, 8 steps) on 16 vCPUs, summing to 76 min.", "VASP, LAK relaxation, 2 runs (36 atoms, 60 k-points, spin-polarised, 3 steps): 45 to 74 min each on 32 vCPUs (AMD EPYC).", "VASP, LAK single point with band energies (18 atoms, 120 k-points, bands at 187 k-points, spin-polarised): 24 min on 16 vCPUs (AMD EPYC).", "Together these used 116 vCPU-hours."]}}